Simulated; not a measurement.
{"formula": "NaGeO(AsO4)", "space_group": "C2/c", "property": "effective masses", "method": {"name": "r²SCAN without spin–orbit coupling or phonons, as the bare bands' conductivity masses, averaged over each edge's carriers at 300 K", "program": "The DFT code and BoltzTraP2 26.3.1", "known_error": "We have no test on bands as narrow as its holes', whose masses depend strongly on the functional, and whose real carriers often hop as small polarons, while in our tests the electrons' masses of 12 semiconductors were 8% off HSE06's."}, "notes": ["A carrier's mass is the harmonic mean over directions.", "The distance to the next band is the least at one k-point, among the states within 0.1 eV of the edge.", "Coordinates of k are in the reciprocal axes of the conventional cell.", "The remaining notes are on the crystal's structure and ground state.", "The gap in r²SCAN is typically 20 to 30% too narrow, by our tests."], "values": {"electron_mass_mₑ": 0.38, "electron_masses_by_direction_mₑ": {"at 2° from the normal to the ab plane": 0.36, "along b": 0.37, "at 2° from a": 0.43}, "electron_density_of_states_mass_mₑ": 0.38, "effective_density_of_conduction_states_at_300_K_per_cm3": 5.8e+18, "conduction_bottom_at": "Γ", "distance_to_the_next_conduction_band_eV": 1.98, "hole_mass_mₑ": 4.0, "hole_masses_by_direction_mₑ": {"at 10° from the normal to the ab plane": 2.3, "at 10° from a": 4.2, "along b": 13}, "hole_density_of_states_mass_mₑ": 7.6, "effective_density_of_valence_states_at_300_K_per_cm3": 5.3e+20, "valence_top_at": "near k = (0.35, 0.01, −0.2)", "distance_to_the_next_valence_band_eV": 0.07}, "structure": {"cell": {"a": 6.572, "b": 8.673, "c": 6.771, "beta": 113.42}, "sites": [["Na", "4e", 0, 0.3285, 0.25], ["Ge", "4a", 0, 0, 0], ["As", "4e", 0, 0.6847, 0.25], ["O", "4e", 0, 0.0683, 0.25], ["O", "8f", 0.1076, 0.2045, 0.6095], ["O", "8f", 0.191, 0.4335, 0.9259]], "relaxed_in": "r²SCAN", "starting_structure": "a calculated one from the Alexandria database"}, "ground_state": {"method": "r²SCAN", "program": "dft", "energy_above_hull_meV_per_atom": 0, "magnetic_order": "none"}, "run_times": {"this_property": ["r²SCAN single point with band energies, 5 runs (16 atoms, 63 k-points): from 5 s (bands at 88 k-points) to 18 s (bands at 320 k-points) on 16 vCPUs, summing to 58 s.", "r²SCAN single point with band energies (16 atoms, 63 k-points, bands at 1 k-point): 9 s on 4 vCPUs (Intel Xeon).", "BoltzTraP2, band interpolation and Boltzmann transport (16 atoms, 4 bands, 602 irreducible k-points): 9 s on 4 vCPUs (AMD EPYC).", "Together these used 17 vCPU-minutes."]}}